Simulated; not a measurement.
{"material": "amorphous Ge₄₈Te₃₄Se₁₈", "family": "selector and phase-change alloys", "design": {"base": "Ge", "second": "Te", "second_percent": 34, "third": "Se", "third_percent": 18, "fourth": null, "fourth_percent": 0}, "nominal_atomic_percent": {"Ge": 48.0, "Se": 18.0, "Te": 34.0}, "method": "One cell of this glass, which learned potentials quenched from the melt and DFT then relaxed. One cell's values scatter about the glass's. The melts were cooled under a load, which was chosen to bring six trial glasses near their measured densities. So fast a quench leaves more disorder than a real glass has, and the composition may really crystallise or unmix. VASP then calculated the cells in r²SCAN+rVV10 at one k-point, without spin. A cell counts as relaxed if no force is over 0.15 eV/Å. A learned potential proposes how the ions follow a strain or a field, and directions in which it slides are pinned. That can leave one cell's modulus a fifth too high. The moduli are Voigt's averages, an upper bound. Neighbours are counted within 0.4 Å of the sum of their covalent radii but not across four-membered rings, and their means are over the atoms. The mean bond length averages each kind of bond's median. The formation energy is from the elements' crystals and molecules, whose runs had their own cutoff and k-meshes, with no correction. The electrons' responses are plain r²SCAN's. The spectrum is of independent electrons on a finer mesh, with the empty bands raised by HSE06's shift. Tauc's line is fitted where α is 100,000 to 400,000 per cm. The index is at 1550 nm, from that spectrum alone. The index leaves out the defects' absorption, below the Tauc gap or under 0.25 eV in r²SCAN. A nearly gapless cell's index can be a fifth from the others'.", "check_against_measurements": {"summary": "Against measurements on chalcogenide films and glasses, this method's mean error, and its root-mean-square error in a change, were: density 3% low and 4% (32 cases, and 1 with no value); Young's modulus 14% low and 20% (32 cases); index 7% high and 11% (18 cases); dielectric constant κ 4% high and 24% (8 cases, and 2 with no value); Tauc gap 22% low and 29% (27 cases). Over amorphous materials of all sorts, they were 1% high and 2% for 50 bond lengths, and 1% high and 13% for 53 coordination numbers. Between like materials the Tauc gap did no better than predicting no change. There were too few cases to judge dielectric constant κ. No formation energy or thermal conductivity was compared.", "properties": {"density": {"bar": "met", "least_change_taken_as_resolved": "10%"}, "Young's modulus": {"bar": "missed, with an error in a change of 20%, against a bar of 13% and 44% for predicting no change", "least_change_taken_as_resolved": "22%"}, "refractive index": {"bar": "missed, with an error in a change of 11%, against a bar of 3.5% and 22% for predicting no change", "least_change_taken_as_resolved": "13%"}, "mean bond length": {"bar": "missed, with an error in a change of 2.7% among films, against a bar of 2% and 22% for predicting no change", "least_change_taken_as_resolved": "4%"}, "mean coordination number": {"bar": "missed, with an error in a change of 13% (15% among films), against a bar of 10% and 69% for predicting no change", "least_change_taken_as_resolved": "17%"}}, "failed": {"Tauc gap, between like materials": "an error in a change of 29%, against a bar of 9% and 24% for predicting no change"}}, "atoms_in_the_cell": {"Ge": 48, "Se": 18, "Te": 34}, "density_g_per_cm3": 5.149, "youngs_modulus_gpa": 24.306, "mean_coordination": 2.86, "mean_bond_length_angstrom": 2.605, "formation_energy_ev_per_atom": -0.006, "bulk_modulus_gpa": 18.727, "shear_modulus_gpa": 9.467, "failures": [], "structure_from_the_learned_potential": {"cubic_cell_side_angstrom": 14.294, "positions_angstrom": {"Ge": [[1.497, 9.555, 3.694], [9.775, 7.939, 3.293], [7.646, 11.28, 8.927], [9.611, 8.298, 6.972], [9.774, 3.139, 1.031], [4.259, 4.476, 10.636], [14.165, 9.537, 12.332], [0.597, 14.062, 8.017], [1.708, 9.433, 6.316], [11.48, 10.457, 9.871], [9.538, 3.194, 12.035], [7.582, 3.339, 7.61], [4.268, 7.177, 7.913], [3.023, 9.857, 1.765], [8.119, 13.862, 11.632], [6.731, 13.565, 5.316], [0.875, 3.596, 4.718], [11.526, 6.439, 11.307], [10.726, 8.692, 13.988], [4.788, 8.198, 11.753], [0.991, 5.604, 1.062], [14.194, 3.862, 2.467], [6.332, 9.003, 13.834], [7.549, 0.452, 13.963], [10.162, 1.248, 4.637], [6.78, 6.179, 5.484], [7.633, 3.098, 4.166], [11.726, 13.841, 12.168], [10.809, 10.441, 12.283], [10.996, 3.744, 8.656], [9.279, 5.86, 1.787], [0.533, 13.862, 3.549], [1.031, 14.17, 12.061], [3.855, 0.674, 9.226], [8.847, 0.053, 2.911], [4.76, 6.039, 0.421], [0.739, 6.768, 9.314], [3.45, 12.679, 14.126], [2.067, 9.57, 13.725], [3.006, 1.197, 11.521], [4.155, 11.6, 8.36], [12.59, 12.653, 10.097], [1.609, 5.962, 5.156], [3.026, 1.911, 1.978], [12.271, 10.79, 4.574], [11.272, 3.423, 4.944], [0.903, 12.811, 5.907], [8.649, 11.538, 12.353]], "Se": [[3.914, 12.078, 2.061], [5.831, 5.901, 11.653], [3.746, 10.914, 12.55], [5.876, 3.553, 5.835], [0.256, 7.02, 6.859], [13.902, 10.847, 6.672], [13.458, 1.242, 11.943], [14.095, 11.016, 2.846], [6.786, 13.388, 9.706], [6.187, 10.766, 7.186], [3.023, 5.231, 8.661], [11.306, 3.742, 13.488], [11.848, 4.335, 2.824], [12.753, 11.382, 13.33], [7.686, 2.943, 13.518], [2.899, 7.325, 13.187], [8.427, 12.287, 3.989], [1.094, 12.97, 14.122]], "Te": [[6.401, 1.018, 2.969], [7.279, 11.357, 0.233], [9.998, 1.088, 10.506], [2.478, 1.592, 4.733], [8.707, 0.735, 6.75], [5.751, 2.505, 9.804], [12.31, 14.147, 7.983], [3.22, 4.692, 2.284], [13.344, 3.095, 6.476], [0.32, 7.208, 3.158], [8.547, 7.183, 13.824], [9.982, 11.102, 7.726], [13.02, 7.428, 13.692], [3.034, 9.118, 9.134], [9.113, 4.988, 10.214], [3.341, 11.854, 5.78], [0.403, 1.717, 1.199], [10.144, 0.062, 0.65], [13.197, 4.68, 10.108], [7.737, 9.553, 10.843], [6.759, 6.808, 8.262], [9.702, 5.037, 6.342], [11.661, 7.971, 5.148], [1.623, 2.056, 8.578], [6.872, 5.219, 2.608], [7.882, 8.843, 4.867], [4.611, 0.572, 13.488], [4.019, 7.228, 5.287], [0.97, 12.318, 10.115], [12.145, 13.811, 4.16], [2.409, 3.64, 12.25], [12.26, 8.071, 9.213], [5.201, 8.373, 1.944], [10.555, 10.012, 1.915]]}}, "structure_relaxed_by_dft": {"cubic_cell_side_angstrom": 14.394, "positions_angstrom": {"Ge": [[1.406, 9.619, 3.727], [9.882, 7.969, 3.255], [7.682, 11.424, 8.984], [9.627, 8.408, 6.989], [9.976, 3.259, 1.202], [4.295, 4.467, 10.722], [14.274, 9.265, 12.389], [0.612, 14.063, 8.004], [1.748, 9.53, 6.279], [11.476, 10.644, 9.909], [9.701, 3.228, 12.236], [7.774, 3.24, 7.653], [4.423, 7.211, 7.986], [2.979, 9.87, 1.811], [8.244, 13.973, 11.768], [6.81, 13.755, 5.41], [0.872, 3.615, 4.77], [11.544, 6.716, 11.278], [10.705, 8.648, 14.006], [4.781, 8.278, 11.824], [0.945, 5.768, 1.125], [14.246, 3.986, 2.526], [6.353, 9.123, 13.926], [7.762, 0.442, 14.153], [10.242, 1.368, 4.527], [6.854, 6.15, 5.546], [7.74, 3.04, 4.175], [11.978, 14.173, 12.389], [10.804, 10.417, 12.301], [11.016, 3.803, 8.838], [9.296, 5.852, 1.77], [0.548, 14.191, 3.344], [1.079, 14.299, 12.102], [3.94, 0.628, 9.276], [8.946, 14.305, 2.921], [4.69, 6.1, 0.294], [0.989, 6.773, 9.428], [3.353, 12.725, 14.238], [1.958, 9.56, 13.91], [3.15, 1.121, 11.606], [4.129, 11.739, 8.385], [12.592, 12.84, 10.279], [1.684, 5.949, 5.372], [2.923, 2.013, 1.77], [12.298, 10.869, 4.557], [11.344, 3.526, 5.059], [0.819, 12.867, 5.797], [8.678, 11.619, 12.48]], "Se": [[3.791, 12.131, 2.092], [5.835, 5.973, 11.649], [3.562, 10.963, 12.66], [6.028, 3.452, 5.91], [0.305, 7.024, 7.051], [13.967, 10.849, 6.586], [13.719, 1.418, 11.882], [13.986, 10.794, 2.741], [6.925, 13.55, 9.806], [6.193, 10.995, 7.232], [3.114, 5.224, 8.683], [11.486, 3.732, 13.698], [11.944, 4.551, 2.974], [12.896, 11.193, 13.182], [7.846, 2.93, 13.72], [2.848, 7.326, 13.25], [8.46, 12.351, 4.159], [1.009, 13.188, 14.224]], "Te": [[6.481, 0.941, 2.98], [7.196, 11.527, 0.221], [10.199, 1.091, 10.698], [2.503, 1.599, 4.543], [8.91, 0.768, 6.734], [5.769, 2.526, 9.825], [12.407, 14.273, 8.086], [3.217, 4.762, 2.252], [13.451, 3.159, 6.558], [0.361, 7.197, 3.372], [8.522, 7.144, 13.941], [10.012, 11.244, 7.737], [12.98, 7.272, 13.84], [3.139, 9.127, 9.228], [9.116, 4.984, 10.401], [3.322, 11.883, 5.79], [0.187, 1.795, 1.244], [10.333, 14.255, 0.673], [13.166, 4.854, 10.175], [7.682, 9.686, 10.912], [6.983, 7.078, 8.288], [9.742, 5.119, 6.484], [11.738, 8.087, 5.174], [1.729, 1.971, 8.485], [6.909, 5.179, 2.683], [7.944, 8.772, 4.859], [4.762, 0.348, 13.521], [4.068, 7.235, 5.358], [0.828, 12.408, 10.2], [12.444, 14.184, 4.444], [2.438, 3.569, 12.304], [12.521, 8.361, 9.29], [5.171, 8.368, 1.897], [10.399, 10.061, 1.769]]}}, "run_times": ["melt and quench on a learned NEP in LAMMPS, and an anneal on PET-MAD-S 1.6, 6 runs (100 atoms): 1,032 to 2,513 s each on 4 vCPUs (AMD EPYC).", "r²SCAN+rVV10 relaxation in VASP, 6 runs (100 atoms): 555 to 2,104 s each on 16 vCPUs (AMD EPYC).", "r²SCAN response to a field in VASP, with no result, 3 runs: 107 to 9,980 s each on 16 vCPUs (AMD EPYC).", "r²SCAN+rVV10 elastic constants in VASP, 6 runs (100 atoms): 645 to 2,272 s each on 16 vCPUs (AMD EPYC, Intel Xeon).", "HSE06 levels in VASP, 4 runs (100 atoms): 158 to 248 s each on 16 vCPUs (AMD EPYC, Intel Xeon).", "r²SCAN optical spectrum in VASP, 4 runs (100 atoms): 330 to 909 s each on 16 vCPUs (AMD EPYC, Intel Xeon).", "r²SCAN response to a field in VASP (100 atoms): 6,981 s on 16 vCPUs (AMD EPYC)."]}